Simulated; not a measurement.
{"step": "cyclo[CH2CH2CH2CH2CH2CH]* → cyclo[CH2CH2CH2CH2CHCH]* + H*", "face": "Ir(111)", "about": "Part of a network of reactions for the thermal atomic layer deposition of Ir on itself. The slab was cut from the crystal at rev-vdW-DF2's lattice (a = 3.859 Å), and is 11.1 Å thick, with its lowest 67% of atoms held. In rev-vdW-DF2's tests of this slab with Cl, CO and an adatom, a finer k-mesh than the energies' moved an energy of adsorption by up to 0.02 eV (1.0%), a wider cell (where the site was the same) by 0.05 eV (2.3%), and more held layers by 0.06 eV (2.9%), where the percentages are of those energies' mean size.", "method": "Plane-wave PAW DFT in our DFT code. rev-vdW-DF2 made the structures and vibrations, from starts that learned potentials proposed, and r²SCAN+rVV10, optB88-vdW and RPBE are single points on those structures. optB88-vdW is close kin to rev-vdW-DF2, so their agreement shows little, and RPBE has no dispersion, so it binds large fragments too weakly. A star marks what is adsorbed. Each fragment is alone in its cell on a clean face, where a film that grows is crowded and rough. Energies are electronic, with no zero-point energy unless they say so. The slab is Ir96, with its lowest 64 atoms held, in a cell of 1.03 nm² by 30 Å, with a dipole correction. Its k-mesh is 2×2 shifted for structures and 3×3 shifted for energies, which are extrapolated from a Gaussian smearing of 0.2 eV. Each energy had a search for lower electronic states. rev-vdW-DF2's also tested for a magnet, and the other methods have spin only where it found one. Wavenumbers are with the slab held still, so by the reduced mass the stretch of a bond to one of its atoms is too low, by up to about half where that atom is much the lighter. Reactants and products are each at their lowest found, and apart, from runs that aren't among those timed here. Atoms count as bonded within 1.22 times the sum of their covalent radii plus 0.1 Å, and hollows of different stacking aren't told apart.", "search": "The learned potential PET-MAD began 18 scans and 40 guesses with the bonds half made, and refined the lowest, which it also tried at 24 other places. DFT tried 3 of the lowest paths, and a lower one may exist. Moves between sites and conformers are taken to be faster than the step. One calculator jumped between all these structures, which is the likely cause of any warning on its trajectory's energy.", "known_errors": ["Against 15 barriers of small molecules on Ru, Rh, Ir and NiAl, derived from measurements (three are those of functionals that match molecular beams, one of them RPBE), the mean absolute error was 0.41 eV (46% of the mean size) in rev-vdW-DF2, 0.50 (55%) in r²SCAN+rVV10, 0.35 (39%) in optB88-vdW and 0.16 (18%) in RPBE. On average rev-vdW-DF2 put the 7 from the gas 0.56 eV (77%) too low, the 5 splittings on the surface 0.29 eV (31%) too low and the 3 recombinations 0.28 eV (22%) too high. In rev-vdW-DF2, 29 differences between them of over 0.2 eV (0.87 on average) were 58% off, and 86% had the right sign. So rev-vdW-DF2 missed our pass mark (0.2 eV and 25%, with differences under 50% off and 85% right in sign). RPBE met it. Trends between faces are barely tested. No measured case had a halogen, a precursor or a large ligand, or was on Mo or a silicide.", "A random 162 steps were searched again on PET-MAD alone, about three times as hard and from another seed. In rev-vdW-DF2 its top was over 0.1 eV lower (about 14% of a typical barrier) in 24, and that much higher in 11. Only 10 of the lower ones were converged saddles that lead to the products, and those were at most 0.5 eV lower.", "As a test of the program alone, VASP made r²SCAN+rVV10 single points on the same structures for 1099 steps of smaller fragments without spin. Its barriers differed from our DFT code's by a mean 0.004 eV (0.6% of their mean size), and by at most 0.03."], "outcome": "The top is a saddle that was converged on DFT's forces, with a negative curvature along its mode. DFT relaxations from its two sides gave the structures before and after it. Those could stop at 0.05 eV/Å, so either may be a shelf and no true minimum.", "top_above_the_reactants_eV": {"rev-vdW-DF2": 0.58, "r²SCAN+rVV10": 0.57, "optB88-vdW": 0.68, "RPBE": 0.53, "range": "0.15 eV, 25% of their mean size (0.11 eV without RPBE)"}, "reaction_energy_eV": {"rev-vdW-DF2": -0.13, "r²SCAN+rVV10": -0.24, "optB88-vdW": -0.01, "RPBE": -0.04, "range": "0.23 eV, 219% of their mean size (0.23 eV without RPBE)", "signs": "too near zero to tell"}, "rates": {"about": "By transition-state theory, at kT/h over the highest in free energy of the top and the two sides, with no tunnelling, diffusion or count of equivalent paths. Where two fragments meet, a constant is per site, and is to be multiplied by both coverages. The adsorbate's atoms vibrate harmonically on a rigid slab, with imaginary modes and those under 50 cm⁻¹ raised to that, which understates the entropy of what is loosely bound.", "°C": [200, 300, 400], "forward": {"rev-vdW-DF2_zero_point_change_to_the_top_eV": -0.09, "rev-vdW-DF2_prefactor_over_the_top_at_300_°C_per_s": "1.4e+13", "log10_rate_constant_per_s": {"rev-vdW-DF2": [7.8, 8.8, 9.6], "r²SCAN+rVV10": [8.0, 9.0, 9.7], "optB88-vdW": [6.9, 8.0, 8.9], "RPBE": [8.4, 9.3, 9.9], "range": [1.5, 1.3, 1.0], "range_without_RPBE": [1.1, 1.0, 0.8]}}, "backward": {"rev-vdW-DF2_zero_point_change_to_the_top_eV": 0.03, "rev-vdW-DF2_prefactor_over_the_top_at_300_°C_per_s": "1.4e+13", "log10_rate_constant_per_s": {"rev-vdW-DF2": [5.2, 6.6, 7.6], "r²SCAN+rVV10": [4.2, 5.8, 6.9], "optB88-vdW": [5.5, 6.9, 7.9], "RPBE": [6.7, 7.9, 8.7], "range": [2.5, 2.1, 1.8], "range_without_RPBE": [1.3, 1.1, 1.0]}}}, "in_rev-vdW-DF2": {"apart": {"cyclo[CH2CH2CH2CH2CH2CH]*": "C to 1 Ir", "cyclo[CH2CH2CH2CH2CHCH]*": "C to 1 Ir (×2); H to 1 Ir", "H*": "H to 1 Ir"}, "along_the_path": {"before": {"eV_against_the_top_on_the_structures_mesh": -0.49, "parting_C3–H5_Å": 1.11, "bonded": "C to 1 Ir"}, "top": {"eV_against_the_top_on_the_structures_mesh": 0.0, "parting_C3–H5_Å": 1.57, "bonded": "C to 1 Ir (×2); H to 1 Ir"}, "after": {"eV_against_the_top_on_the_structures_mesh": -0.59, "parting_C3–H5_Å": 2.89, "bonded": "C to 1 Ir (×2); H to 1 Ir; H to 3 Ir"}}, "at_the_top": {"bonds_to_the_slab_Å": {"C1–Ir(s)": [2.14], "C3–Ir(s)": [2.33], "H5–Ir(s)": [1.61]}, "own_bonds_Å": {"C1–C3": 1.51, "C3–C6": 1.54, "C6–C9": 1.53, "C9–C12": 1.53, "C1–C15": 1.52, "C12–C15": 1.53}, "bader_charge_e": 0.05, "bader_charges_e": {"C1": -0.08, "C3": -0.08, "C6": 0.04, "C9": 0.04, "C12": 0.04, "C15": 0.03}, "work_function_eV": {"clean": 5.75, "with_it": 4.59}, "d_band_centre_of_the_bonded_atoms_when_clean_eV": -2.13, "largest_move_of_a_slab_atom_Å": 0.16, "wavenumbers_cm-1": "721i 50 64 114 159 200 248 288 328 393 444 467 575 637 786 792 843 857 871 930 950 1000 1012 1030 1066 1090 1108 1146 1223 1230 1258 1265 1279 1308 1327 1332 1350 1419 1431 1438 2152 2558 2826 2895 2905 2907 2916 2952 2966 2972 2972", "structure_Å": "C1 0.00 0.00 2.20; H2 -0.72 -0.69 2.68; C3 1.38 -0.58 2.31; H4 1.38 -1.68 2.14; H5 2.53 0.29 1.68; C6 2.14 -0.32 3.63; H7 1.67 -1.00 4.37; H8 3.19 -0.64 3.53; C9 2.02 1.12 4.11; H10 2.56 1.80 3.43; H11 2.49 1.22 5.10; C12 0.54 1.53 4.18; H13 0.01 0.89 4.90; H14 0.44 2.57 4.53; C15 -0.11 1.40 2.80; H16 -1.16 1.73 2.80; H17 0.43 2.14 2.13; Ir(s) -0.56 -0.10 0.13; Ir(s) 2.17 -0.12 0.16"}}, "run_times": ["a search for a fragment's poses with the learned potential PET-MAD (113 atoms): 381 s on 16 vCPUs (AMD EPYC).", "a search for a step's saddles with the learned potential PET-MAD (113 atoms): 1,009 s on 16 vCPUs (AMD EPYC).", "rev-vdW-DF2 search for a saddle and its ends in our DFT code, with the learned potential PET-MAD choosing the steps (113 atoms): 1,437 s on 16 vCPUs (AMD EPYC).", "rev-vdW-DF2 relaxation of a slab in our DFT code (96 atoms): 58 s on 16 vCPUs (AMD EPYC).", "rev-vdW-DF2 single point on a slab in our DFT code, with a search for lower electronic states, 3 runs (96 to 113 atoms): 37 to 491 s each on 16 vCPUs (AMD EPYC).", "r²SCAN+rVV10 single point on a slab in our DFT code, with a search for lower electronic states, 2 runs (96 to 113 atoms): 233 to 276 s each on 16 vCPUs (AMD EPYC).", "optB88-vdW single point on a slab in our DFT code, with a search for lower electronic states, 2 runs (96 to 113 atoms): 69 to 70 s each on 16 vCPUs (AMD EPYC).", "RPBE single point on a slab in our DFT code, with a search for lower electronic states, 2 runs (96 to 113 atoms): 52 to 56 s each on 16 vCPUs (AMD EPYC).", "rev-vdW-DF2 force constants of an adsorbate by finite differences in our DFT code, 3 runs (113 atoms): 715 to 869 s each on 16 vCPUs (AMD EPYC)."]}